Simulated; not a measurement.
{"formula": "MoCo2Ru", "space_group": "Pmm2", "property": "relaxed structure and formation energy", "method": {"name": "r²SCAN", "program": "dft", "known_error": "On magnetic metals in our tests, it missed measured formation enthalpies by 0.08 eV per atom and volumes by 2% on average. Its competing phases and elements may have used any of our builds. Put on one zero, their energies agreed within 0.13 meV per atom in nine of ten, but about one magnetic run in fifty ended in another state."}, "notes": ["A learned potential took the relaxation's first steps, and DFT finished it. No distortion of lower symmetry was looked for, except any that an order of spins or orbitals brings, so the crystal may be unstable against one.", "The hull is built from a list of measured and predicted phases of these elements, in the same method. Most of those were relaxed by a learned potential and then loosely by DFT, which in a few left the potential's cell as it was.", "In our tests the cohesive energies of 22 transition metals missed by 0.4 eV per atom on average, and a compound carries its elements' errors in proportion.", "The states at the Fermi level are averaged over about 0.1 eV.", "A label such as Co1 counts that element's sites, in the structure's order.", "The formation energy is relative to bcc Mo, ferromagnetic fcc Co (lower in r²SCAN than its usual form) and hcp Ru.", "Our list of phases has no other structure of this formula, so none was compared.", "r²SCAN puts the magnetic metals Cr, Fe and Co too low in energy beside many of their compounds, so one that has been made can seem unstable, most of all where that element is among its competing phases. In our tests, the formation energies of CoSb, Co₂P, Zr₂Co, HfCo₂, FeGe, FeSi and Cr₃Si lay about 0.1 to 0.2 eV per atom above measured ones, but those of Pt's alloys with Cr or Fe (CrPt₃, FePt, FePt₃ and Fe₃Pt) lay about as far below.", "r²SCAN can give a metal moments that are too large, or that the real one lacks, and can choose the wrong order."], "values": {"formation_energy_eV_per_atom": 0.121, "energy_above_hull_meV_per_atom": 138, "cohesive_energy_eV_per_atom": 5.22, "band_gap_eV": 0.0, "states_at_fermi_level_per_eV_per_atom": 0.77, "unenhanced_sommerfeld_coefficient_mJ_per_K2_per_mol_of_atoms": 1.82, "density_g_per_cm3": 10.43, "volume_Å3_per_atom": 12.53, "magnetic_order": "antiferromagnetic", "kind_of_order_is_decided_in_this_method": true, "net_moment_μB_per_formula_unit": 0.0, "dimensions_of_bonding": 3, "is_polar": true, "nearest_neighbours_Å": {"Co–Ru": 2.52, "Co–Co": 2.57, "Mo–Co": 2.6}, "neighbours": {"Mo": "8 Co (6 at 2.60 and 2 at 2.61 Å), 2 Ru at 2.62 Å and 2 Mo at 2.68 Å [anticuboctahedron]", "Co1": "4 Co (2 at 2.57 and 2 at 2.68 Å), 4 Ru at 2.57 Å and 4 Mo (2 at 2.60 and 2 at 2.61 Å) [anticuboctahedron]", "Co2": "4 Ru (2 at 2.52 and 2 at 2.68 Å), 4 Co (2 at 2.57 and 2 at 2.68 Å) and 4 Mo at 2.60 Å [anticuboctahedron]", "Ru": "8 Co (2 at 2.52, 4 at 2.57 and 2 at 2.68 Å), 2 Mo at 2.62 Å and 2 Ru at 2.68 Å [anticuboctahedron]"}, "lowest_mixture_of_other_formulas": [{"formula": "Co", "share_of_atoms": 0.5}, {"formula": "MoRu3", "space_group": "P6_3/mmc", "share_of_atoms": 0.333, "formation_energy_eV_per_atom": -0.05, "structure_is_from": "the Materials Project"}, {"formula": "Mo", "share_of_atoms": 0.167}], "energy_above_that_mixture_meV_per_atom": 138}, "structure": {"cell": {"a": 2.678, "b": 4.192, "c": 4.465}, "sites": [["Mo", "1a", 0, 0, 0], ["Co", "1c", 0.5, 0, 0.4989], ["Co", "1d", 0.5, 0.5, 0.1673], ["Ru", "1b", 0, 0.5, 0.6463]], "relaxed_in": "r²SCAN", "before_relaxation": {"source": "a calculated one from the Alexandria database", "space_group": "Pmm2", "cell": {"a": 2.653, "b": 4.174, "c": 4.537}, "sites": [["Mo", "1a", 0, 0, 0], ["Co", "1c", 0.5, 0, 0.4939], ["Co", "1d", 0.5, 0.5, 0.1736], ["Ru", "1b", 0, 0.5, 0.6468]]}}, "run_times": {"relaxation_and_ground_state": ["The learned potential PET-OMat, first guess at the structure, which DFT may not use (4 atoms): 6 s on 4 vCPUs (AMD EPYC).", "r²SCAN single point (4 atoms, 200 k-points, spin-polarised): 92 s on 4 vCPUs (Intel Xeon).", "r²SCAN relaxation, 4 runs (spin-polarised): from 15 s (4 atoms, 720 k-points, 7 steps) to 42 s (4 atoms, 4,224 k-points, 5 steps) on 16 vCPUs, summing to 1.7 min.", "r²SCAN single point, 15 runs (light settings): from 11 s (4 atoms, 924 k-points) to 44 s (8 atoms, 462 k-points, spin-polarised) on 4 vCPUs (Intel Xeon), summing to 6.7 min.", "r²SCAN single point, 5 runs (8 atoms, spin-polarised): from 14 s (450 k-points, light settings) to 53 s (480 k-points, light settings) on 16 vCPUs (Intel Xeon), summing to 2.5 min.", "r²SCAN single point with band energies (8 atoms, 864 k-points, bands at 360 k-points, spin-polarised): 38 s on 16 vCPUs (Intel Xeon).", "Together these used 1.9 vCPU-hours."]}}